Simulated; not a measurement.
{"formula": "AgFe2Mo3O12", "space_group": "P-1", "property": "surface energy and band edges", "of": {"face": "(0 0 1)", "termination": "2 O, with O at 0.21 Å and FeO at 0.31 Å beneath it as cut"}, "method": {"name": "r²SCAN+U (U = 2.5 eV on Fe and 2.7 eV on Mo) on a slab", "program": "dft", "known_error": "Magnets with a gap are untested, and on ten faces of other crystals ionisation energies were on average 0.8 eV too low in r²SCAN and 0.4 eV off in HSE06, and up to 1.7 and 1.1 too low. No slab in those tests had a U."}, "notes": ["Those differ slightly, which adds to the error of any difference between the runs, and can by itself fail a check.", "The slab was started in the crystal's magnetic order, and no other was tried at the face.", "The moments are sizes, for each element's outermost atoms, however deep those lie. Each is within a sphere whose radius is about 0.4 of its atom's shortest bond, so a change in that bond at the face changes the value by that alone.", "The cut breaks 4.2 Fe–O (2.02 Å) bonds per nm², for the two new faces together.", "In the slab's middle, the orbitals that have a U started from the crystal's own filling. Near its faces they went on from a thinner slab's, which had started from that too. The free atoms were slightly shaken. The outer ions' other fillings weren't searched, and one may lie lower.", "The slab is bare and stoichiometric. A learned potential (PET-OMat) chose its cut and starting positions, from which r²SCAN+U relaxed it, with its middle held. A reconstruction may have been missed.", "The remaining notes are on the crystal's structure and ground state.", "In our tests on oxides, the gap in r²SCAN with a U missed measured ones by 0.5 eV on average, and was about as often too wide as too narrow.", "r²SCAN+U can choose the wrong magnetic order, or give one to a crystal that really has none."], "caution": "Some of these results are doubtful; see the notes after them.", "structure": {"cell": {"a": 6.914, "b": 6.946, "c": 10.985, "alpha": 83.5, "beta": 81.46, "gamma": 81.69}, "sites": [["Ag", "2i", 0.0916, 0.352, 0.2831], ["Fe", "2i", 0.2717, 0.2702, 0.6063], ["Fe", "2i", 0.3233, 0.6832, 0.9939], ["Mo", "2i", 0.2063, 0.2197, 0.9523], ["Mo", "2i", 0.2166, 0.7856, 0.3166], ["Mo", "2i", 0.3979, 0.7386, 0.6455], ["O", "2i", 0.0066, 0.717, 0.4193], ["O", "2i", 0.0313, 0.7073, 0.9709], ["O", "2i", 0.1726, 0.0301, 0.2644], ["O", "2i", 0.2026, 0.2367, 0.79], ["O", "2i", 0.2394, 0.5622, 0.6266], ["O", "2i", 0.2503, 0.6413, 0.1901], ["O", "2i", 0.2873, 0.9793, 1.0011], ["O", "2i", 0.2986, 0.9802, 0.5988], ["O", "2i", 0.3493, 0.3197, 0.4217], ["O", "2i", 0.3759, 0.3725, 0.987], ["O", "2i", 0.4045, 0.7267, 0.8026], ["O", "2i", 0.4358, 0.7459, 0.3911]], "relaxed_in": "r²SCAN+U (U = 2.5 eV on Fe and 2.7 eV on Mo)", "starting_structure": "a calculated one from the Materials Project", "slab": {"atoms": 144, "thickness_A": 21.6, "surface_cell": {"a": 6.95, "b": 13.83, "gamma": 81.7}}}, "values": {"surface_energy_J_per_m2": 0.3, "ionisation_energy_eV": 5.46, "electron_affinity_eV": 4.69, "gap_at_face_eV": 0.76, "tensile_surface_stress_averaged_over_directions_N_per_m": 0.8, "outer_atoms_move_out_from_slab_middle_A": {"O": 0.0}, "moment_within_spheres_of_topmost_atoms_μB": {"Fe": 3.89}, "their_moment_within_spheres_in_the_crystal_μB": {"Fe": 4.01}}, "ground_state": {"method": "r²SCAN+U", "program": "dft", "energy_above_hull_meV_per_atom": 19, "magnetic_order": "antiferromagnetic"}, "notes_on_the_results": {"notes": ["A calculation of the band edges in HSE06 failed.", "The surface stress isn't converged with thickness: a thinner slab gives 0.4 N/m."]}, "run_times": {"this_property": ["The learned potential PET-OMat, first guess at the structure, which DFT may not use (72 atoms): 22 s on 4 vCPUs (AMD EPYC).", "The learned potential PET-OMat, screening and relaxations of candidate slabs, 6 runs: from 12 s (at most 96 atoms) to 14 min (at most 200 atoms, 5 faces) on 16 vCPUs, summing to 37 min.", "r²SCAN+U relaxation in a fixed cell, 5 runs (spin-polarised): from 7.1 min (72 atoms, 8 k-points, cell with vacuum, 7 steps) to 20 min (72 atoms, 50 k-points, 8 steps) on 16 vCPUs (AMD EPYC), summing to 70 min.", "r²SCAN+U relaxation in a fixed cell, 4 runs (spin-polarised): from 9.5 min (72 atoms, 60 k-points, 8 steps) to 62 min (216 atoms, 8 k-points, cell with vacuum, 7 steps) on 32 vCPUs, summing to 1.9 h.", "r²SCAN+U single point, 8 runs (spin-polarised): from 2.6 min (72 atoms, 50 k-points) to 9.7 min (144 atoms, 10 k-points, cell with vacuum) on 16 vCPUs (AMD EPYC), summing to 44 min.", "r²SCAN+U single point, 2 runs (216 atoms, spin-polarised, cell with vacuum): 8.5 min (9 k-points) and 18 min (10 k-points) on 32 vCPUs (AMD EPYC).", "r²SCAN+U single point with band energies, 3 runs (spin-polarised): from 38 s (72 atoms, 12 k-points, bands at 1 k-point) to 18 min (144 atoms, 15 k-points, bands at 17 k-points, cell with vacuum) on 16 vCPUs (AMD EPYC), summing to 20 min.", "r²SCAN+U single point with band energies, 2 runs (216 atoms, spin-polarised, cell with vacuum): 19 min (9 k-points, bands at 14 k-points) and 41 min (10 k-points, bands at 11 k-points) on 32 vCPUs.", "HSE06 single point with band energies (72 atoms, 6 k-points, bands at 2 k-points, spin-polarised): 7.8 min on 32 vCPUs (Intel Xeon).", "PBEsol+U single point, 2 runs (72 atoms, 4 k-points, spin-polarised): 76 to 84 s each on 4 vCPUs.", "PBEsol+U search for the lowest filling of the orbitals (72 atoms, 4 k-points, spin-polarised, light settings): 57 s on one H100 GPU.", "HSE06 single point with band energies (72 atoms, 6 k-points, bands at 2 k-points, spin-polarised): 93 min on 32 vCPUs (AMD EPYC).", "HSE06 single point, with its SCF unconverged, 2 runs (72 atoms, 6 k-points, spin-polarised, cell with vacuum): 20 to 45 min each on 32 vCPUs.", "Together these used 240 vCPU-hours and 57 s of an H100.", "These runs were for 3 cuts of its faces together."]}}